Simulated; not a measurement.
{"formula": "La6CoRuSn2", "space_group": "I4/mmm", "property": "optical response and colour of a metal", "method": {"name": "r²SCAN", "program": "dft", "known_error": "In our tests on 21 metals, its reflectance near 633 nm missed the measured one by 4 percentage points in the median, but by 19 to 28 in copper, TiN and AuAl₂, and in an earlier test by 38 in VN."}, "notes": ["The spectrum is that of independent particles, without local fields or spin–orbit coupling. The free electrons' damping isn't calculated, but taken as 0.1 eV. The transitions between bands are smeared by 0.1 eV, and their lifetimes, which would smooth peaks and dips, are left out.", "A reflectance is a flat surface's at normal incidence, and the colour is that of its mirror reflection in daylight. They and ε are means over polarisations. The film is free-standing and has that mean ε, and the sunlight is AM1.5G. The sphere is far smaller than the wavelength, and a value for a range is a mean over photon energy. The dip is the lowest clear local minimum from 390 to 750 nm, and its place is only rough.", "r²SCAN misplaces the f levels of La, so the transitions from or to them are unreliable.", "The lowest plasmon is taken as the first energy at which ε₁ rises through zero with an ε₂ under 2, or under 5 if that zero is sharp. The strongest peak of energy loss can lie far higher. Over 8 eV ε₁ often grazes zero, so the plasmon can be many eV wide, and another zero could have counted. Its energy hasn't been tested against measurement.", "The remaining notes are on the crystal's structure and ground state.", "r²SCAN puts the magnetic metals Cr, Fe and Co too low in energy beside many of their compounds, so one that has been made can seem unstable, most of all where that element is among its competing phases."], "structure": {"cell": {"a": 7.595, "c": 10.631}, "sites": [["La", "4e", 0, 0, 0.2432], ["La", "8h", 0.2481, 0.2481, 0], ["Co", "2a", 0, 0, 0], ["Ru", "2b", 0, 0, 0.5], ["Sn", "4d", 0, 0.5, 0.25]], "relaxed_in": "r²SCAN", "starting_structure": "a calculated one from the Alexandria database"}, "values": {"unscreened_plasma_energy_of_free_electrons_eV": 3.9, "least_unscreened_plasma_energy_over_polarisations_eV": 3.78, "polarisation_of_plasmon_and_onset": "none, as they are those of the mean ε", "lowest_plasmon_eV": 11.3, "interband_onset_eV": null, "reflectance_percent": {"450 nm": 51, "550 nm": 50, "633 nm": 49, "650 nm": 49}, "permittivity_at_633_nm": {"ε1": 3.2, "ε2": 18}, "dip_in_reflectance": {"wavelength_nm": 490, "reflectance_percent": 44}, "interband_ε2": {"0.5 eV": 25, "0.75 eV": 22, "1 eV": 27, "1.25 eV": 26, "1.5 eV": 27, "2 eV": 18, "3 eV": 16, "5 eV": 7.1}, "colour_CIELAB": {"L*": 75, "a*": 1, "b*": 0, "C*": 1}, "sunlight_absorbed_by_an_opaque_piece_percent": 46, "daylight_through_a_10_nm_film_percent": 26, "width_of_hyperbolic_range_eV": 0.0, "absorption_of_a_small_sphere_in_water_um2_per_um3": {"400 to 700 nm": 14, "700 to 1350 nm": 5.4}, "mean_interband_ε2_from_800_to_2500_nm": 26}, "ground_state": {"method": "r²SCAN", "program": "dft", "energy_above_hull_meV_per_atom": 68, "magnetic_order": "none"}, "notes_on_the_results": {"notes": ["The free electrons' plasma energy is 3.90 eV (4.0 across c and 3.8 along c). The mean ε₁ first rises through zero at 0.74 eV, but with an ε₂ of 26 that is too damped to count as a plasmon. The lowest zero that is sharp, or has little loss, is the plasmon at 11.30 eV.", "Up to 8 eV, the mean ε₂ of the transitions between bands has local peaks of 28 at 1.4 eV, 19 at 2.8 eV and 18 at 3.9 eV. It is already over 1 at 0.3 eV, the lowest energy that is looked at, so no onset is given. A clear window, in which it stays under 1 just above the plasmon, is looked for only where the plasmon lies under 5 eV.", "Between 0.5 and 5 eV, a small sphere of it in water absorbs with its most prominent peak at 3.52 eV, where its cross-section for each volume is 27 μm² per μm³ and ε is −0.17 + 13i. By 5 eV that cross-section has risen further, to 74. The sphere's plasmon needs ε₁ near −3.5 and a small ε₂.", "From 0.69 eV to 0.77 eV, ε₁ is negative for one polarisation and positive for another. But to count as hyperbolic it has to be larger in size than ε₂ in both, and no such range is 0.05 eV wide. Within that stretch it comes nearest at 0.72 eV, where ε is −4.3 + 25i across c and 3.8 + 27i along c."]}, "run_times": {"this_property": ["r²SCAN single point with independent-particle optics (10 atoms, 192 k-points, 48-point k-mesh for the optics, 231 bands, k·p interpolation between the k-points): 2.5 min on 4 vCPUs (Intel Xeon)."]}}